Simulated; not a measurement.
{"formula": "LaCoGe", "space_group": "Pnma", "property": "Bader charges", "method": {"name": "r²SCAN, with Bader's analysis of the density", "program": "our DFT code", "known_error": "In our tests on over 100 crystals, our DFT code's and VASP's mean charges of an element differed by 0.01 e in the median, and by about 0.3 e at most, in perchlorates, where our DFT code's match a calculation with all the electrons."}, "notes": ["A Bader charge is not an oxidation state: in a salt it's usually smaller, and in an alloy it also counts how the atoms share the space.", "Our own script averages the atoms' charges, and gives any maximum of the density on a bond between two like atoms of a non-metal or metalloid to those atoms.", "Electrons between the atoms, as in an electride, count as an atom's unless the density has a maximum there.", "The remaining notes are on the crystal's structure and ground state.", "r²SCAN puts the magnetic metals Cr, Fe and Co too low in energy beside many of their compounds, so one that has been made can seem unstable, most of all where that element is among its competing phases.", "r²SCAN can give a metal moments that are too large, or that the real one lacks, and can choose the wrong order."], "caution": "The crystal's structure or ground state is in some doubt; see the notes after the results.", "structure": {"cell": {"a": 7.618, "b": 4.547, "c": 6.814}, "sites": [["La", "4c", 0.0329, 0.25, 0.1807], ["Co", "4c", 0.3575, 0.25, 0.926], ["Ge", "4c", 0.1846, 0.25, 0.6123]], "relaxed_in": "r²SCAN", "starting_structure": "a calculated one from the Alexandria database"}, "values": {"mean_charges_e": {"La": 1.26, "Co": -0.35, "Ge": -0.9}, "mean_basin_volumes_Å3": {"La": 21.5, "Co": 15.6, "Ge": 21.9}}, "ground_state": {"method": "r²SCAN", "program": "our DFT code", "energy_above_hull_meV_per_atom": 107, "magnetic_order": "antiferromagnetic"}, "notes_on_the_results": {"notes": ["The remaining notes are on the crystal's structure and ground state.", "Another structure of this formula, a measured one (COD 1528194) in space group P4/nmm, lies 71 meV per atom below the crystal."]}, "run_times": {"this_property": ["Our DFT code, r²SCAN single point with Bader charges (12 atoms, 400 k-points, spin-polarised): 93 s on 16 vCPUs (Intel Xeon)."]}}